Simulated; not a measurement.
{"formula": "SrLaTa2O3N3", "space_group": "P1", "property": "electric field gradients and quadrupole couplings", "method": {"name": "r²SCAN", "program": "dft", "known_error": "In our tests on 74 crystals, 83 quadrupole couplings of various elements lay typically 10% from the measured ones, and within 25% four times in five, though small ones can be far off."}, "notes": ["The gradients are for atoms at rest. Vzz is the tensor's principal value of largest size. A coupling is the size of eQVzz/h, for the isotope's tabulated quadrupole moment Q (Stone, IAEA, INDC(NDS)-0833, 2021). A site's number counts its element's sites in the structure's order.", "Spin–orbit coupling is left out, which can move the gradients at and beside Ta. In our tests it moved some heavy elements' by next to nothing, and Bi's in Bi₂Se₃ by over half.", "The remaining notes are on the crystal's structure and ground state.", "The gap in r²SCAN is typically 20 to 30% too narrow, by our tests."], "caution": "Some of these results are doubtful; see the notes after them.", "values": {"sites": {"Sr1": {"Vzz_1e21_V_per_m2": -4.31, "asymmetry": 0.41, "isotope": "87Sr", "quadrupole_coupling_size_MHz": 31.8, "highest_NQR_line_MHz": 5.22}, "Sr2": {"Vzz_1e21_V_per_m2": 4.6, "asymmetry": 0.9, "isotope": "87Sr", "quadrupole_coupling_size_MHz": 34.0, "highest_NQR_line_MHz": 5.26}, "La1": {"Vzz_1e21_V_per_m2": 11.0, "asymmetry": 0.96, "isotope": "139La", "quadrupole_coupling_size_MHz": 55.0, "highest_NQR_line_MHz": 10.6}, "La2": {"Vzz_1e21_V_per_m2": -10.5, "asymmetry": 0.28, "isotope": "139La", "quadrupole_coupling_size_MHz": 52.2, "highest_NQR_line_MHz": 11.1}, "Ta1": {"Vzz_1e21_V_per_m2": 18.5, "asymmetry": 0.96, "isotope": "181Ta", "quadrupole_coupling_size_MHz": 1420, "highest_NQR_line_MHz": 274}, "Ta2": {"Vzz_1e21_V_per_m2": 18.8, "asymmetry": 0.55, "isotope": "181Ta", "quadrupole_coupling_size_MHz": 1441, "highest_NQR_line_MHz": 299}, "Ta3": {"Vzz_1e21_V_per_m2": -19.3, "asymmetry": 0.64, "isotope": "181Ta", "quadrupole_coupling_size_MHz": 1482, "highest_NQR_line_MHz": 304}, "Ta4": {"Vzz_1e21_V_per_m2": 15.8, "asymmetry": 0.65, "isotope": "181Ta", "quadrupole_coupling_size_MHz": 1209, "highest_NQR_line_MHz": 248}, "O1": {"Vzz_1e21_V_per_m2": -2.56, "asymmetry": 0.88, "isotope": "17O", "quadrupole_coupling_size_MHz": 1.58, "highest_NQR_line_MHz": 0.427}, "O2": {"Vzz_1e21_V_per_m2": -2.97, "asymmetry": 0.41, "isotope": "17O", "quadrupole_coupling_size_MHz": 1.84, "highest_NQR_line_MHz": 0.535}, "O3": {"Vzz_1e21_V_per_m2": -2.7, "asymmetry": 0.91, "isotope": "17O", "quadrupole_coupling_size_MHz": 1.67, "highest_NQR_line_MHz": 0.449}, "O4": {"Vzz_1e21_V_per_m2": -3.36, "asymmetry": 0.24, "isotope": "17O", "quadrupole_coupling_size_MHz": 2.08, "highest_NQR_line_MHz": 0.618}, "O5": {"Vzz_1e21_V_per_m2": 2.39, "asymmetry": 0.67, "isotope": "17O", "quadrupole_coupling_size_MHz": 1.48, "highest_NQR_line_MHz": 0.414}, "O6": {"Vzz_1e21_V_per_m2": 1.96, "asymmetry": 0.94, "isotope": "17O", "quadrupole_coupling_size_MHz": 1.22, "highest_NQR_line_MHz": 0.325}, "N1": {"Vzz_1e21_V_per_m2": -2.82, "asymmetry": 0.43, "Vzz_axis": "towards a neighbouring Ta", "isotope": "14N", "quadrupole_coupling_size_MHz": 1.4, "highest_NQR_line_MHz": 1.19}, "N2": {"Vzz_1e21_V_per_m2": -2.49, "asymmetry": 0.78, "Vzz_axis": "towards a neighbouring Ta", "isotope": "14N", "quadrupole_coupling_size_MHz": 1.23, "highest_NQR_line_MHz": 1.17}, "N3": {"Vzz_1e21_V_per_m2": -2.67, "asymmetry": 0.29, "Vzz_axis": "towards a neighbouring Ta", "isotope": "14N", "quadrupole_coupling_size_MHz": 1.32, "highest_NQR_line_MHz": 1.08}, "N4": {"Vzz_1e21_V_per_m2": -3.11, "asymmetry": 0.57, "Vzz_axis": "towards a neighbouring Ta", "isotope": "14N", "quadrupole_coupling_size_MHz": 1.54, "highest_NQR_line_MHz": 1.37}, "N5": {"Vzz_1e21_V_per_m2": -2.33, "asymmetry": 0.91, "Vzz_axis": "towards a neighbouring Ta", "isotope": "14N", "quadrupole_coupling_size_MHz": 1.15, "highest_NQR_line_MHz": 1.13}, "N6": {"Vzz_1e21_V_per_m2": -2.49, "asymmetry": 0.63, "Vzz_axis": "towards a neighbouring Ta", "isotope": "14N", "quadrupole_coupling_size_MHz": 1.23, "highest_NQR_line_MHz": 1.12}}}, "structure": {"cell": {"a": 5.646, "b": 5.652, "c": 8.292, "alpha": 89.95, "beta": 89.92, "gamma": 89.09}, "sites": [["Sr", "1a", 0, 0, 0], ["Sr", "1a", 0.5019, 0.5237, 0.4972], ["La", "1a", 0.505, 0.4974, 0.9989], ["La", "1a", 1.0023, 0.0331, 0.5009], ["Ta", "1a", 0.0063, 0.5191, 0.755], ["Ta", "1a", 0.4925, 0, 0.7563], ["Ta", "1a", 0.505, 0.0224, 0.2557], ["Ta", "1a", 0.9945, 0.5061, 0.2555], ["O", "1a", 0.1999, 0.2154, 0.7583], ["O", "1a", 0.214, 0.2238, 0.2126], ["O", "1a", 0.2932, 0.7127, 0.2142], ["O", "1a", 0.7055, 0.2941, 0.7195], ["O", "1a", 0.786, 0.8013, 0.7069], ["O", "1a", 0.7949, 0.8043, 0.2647], ["N", "1a", 0.0307, 0.4905, 0.4858], ["N", "1a", 0.2871, 0.7149, 0.7561], ["N", "1a", 0.4413, 0.0126, 0.4845], ["N", "1a", 0.53, 0.0046, 0.9855], ["N", "1a", 0.7158, 0.2934, 0.2516], ["N", "1a", 0.9438, 0.5239, 0.985]], "relaxed_in": "r²SCAN", "starting_structure": "a calculated one from the Materials Project"}, "ground_state": {"method": "r²SCAN", "program": "dft", "energy_above_hull_meV_per_atom": 44, "magnetic_order": "none"}, "notes_on_the_results": {"notes": ["By Löwdin's projections, N1's p orbital along the axis of Vzz holds 1.46 electrons, and the two across it 1.37 each on average; N3's p orbital along the axis of Vzz holds 1.46 electrons, and the two across it 1.38 each on average; N4's p orbital along the axis of Vzz holds 1.47 electrons, and the two across it 1.37 each on average. These counts move charge from anions to cations, so they compare only between sites with like neighbours, and to about 0.03 electron. In our tests an imbalance of under 0.2 electron followed the gradient poorly.", "Where the asymmetry is near 1, Vzz's sign and axis say little."]}, "run_times": {"this_property": ["r²SCAN single point with electric field gradients (20 atoms, 150 k-points): 22 s on 16 vCPUs (AMD EPYC).", "r²SCAN single point (20 atoms, 150 k-points): 29 s on 16 vCPUs (AMD EPYC).", "Together these used 14 vCPU-minutes."]}}